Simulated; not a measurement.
{"formula": "AgCd2AlTe4", "space_group": "I-42m", "property": "point defect", "of": {"defect": "Ag on Cd's site"}, "method": {"name": "DD-RSH-CAM supercell at one k-point, with the atoms held where r²SCAN+rVV10 left them after a search in PBEsol, and corrected for its size", "program": "VASP 6.6.1, with our DFT code for the band gap and the permittivities, and pydefect 0.10.1 for the correction", "known_error": "This sort of defect wasn't checked systematically, but donors' levels deeper than 0.1 eV were 0.4 eV from measured ones on average, and anion vacancies' 0.2 eV."}, "notes": ["Charges from +3 to −3 were calculated, in a supercell of 48 atoms whose images lie 11.9 Å apart. There, at one mean-value k-point, away from Γ, VASP relaxed 17 defect structures with PBEsol, and then, with r²SCAN+rVV10, the best at each charge that the defect held. A relaxation stops, often at its first step in the second functional, once it is predicted to gain under 4 meV more in the first or 8 meV in the second, and that gain is counted. One that runs out of steps may have up to 50 meV left. The size correction (after Kumagai and Oba) uses a static permittivity of 9.9 to 10.2 by axis.", "The remaining notes are on the crystal's structure and ground state.", "r²SCAN+rVV10 puts Cu's and Ag's filled d levels too high, so such a compound's gap is typically 0.6 to 1.1 eV too narrow, and can close.", "With spin–orbit coupling a gap in r²SCAN+rVV10 is usually too narrow, so it needn't be nearer the real one than the gap without."], "caution": "Some of these results are doubtful; see the notes after them.", "values": {"stable_charges": null, "transition_levels": null}, "structure": {"cell": {"a": 6.43, "c": 12.526}, "sites": [["Ag", "2a", 0, 0, 0], ["Cd", "4d", 0, 0.5, 0.25], ["Al", "2b", 0, 0, 0.5], ["Te", "8i", 0.2391, 0.2391, 0.3825]], "relaxed_in": "r²SCAN+rVV10", "starting_structure": "a calculated one, made by putting other elements into a structure from the Materials Project or the Crystallography Open Database and relaxing it with the learned potential PET-OMat"}, "ground_state": {"method": "r²SCAN+rVV10", "program": "our DFT code", "energy_above_hull_meV_per_atom": 1, "magnetic_order": "none"}, "notes_on_the_results": {"notes": ["VASP then ran DD-RSH-CAM on five of the defect's structures and on the perfect cell, with the atoms held. Those are the states that were stable in r²SCAN or might become so, and the hybrid hasn't tested any other charge. The valence-band top is the perfect cell's highest level, moved by r²SCAN's step from its k-point to the true top, and the gap of 2.2 eV is DD-RSH-CAM's by our DFT code. These values leave out spin–orbit coupling, which narrows the ground state's gap by 0.20 eV. DD-RSH-CAM's share of exact exchange falls from 100% at short range to 13% at long range, which is the inverse of the crystal's electronic permittivity, and is half way between at 0.4 Å.", "Its levels in DD-RSH-CAM aren't settled, since at a charge of 0 a carrier has a wide orbital, which in so small a cell gains up to 0.2 eV too much by exchange with itself.", "Counting from the valence-band top, the study from r²SCAN+rVV10's energies, in HSE06's gap of 1.8 eV, has (0/−1) at 0.15 eV. That puts (0/−1) 1.68 eV below HSE06's conduction-band bottom.", "These further numbers aren't settled. By DD-RSH-CAM's own states, at +3, +2, +1, 0 and −1, (0/−1) lies 0.35 eV above the valence-band top. The energy of so spread a hole depends on the cell. At its one k-point, the perfect crystal's highest filled level lies 0.20 eV below the valence-band top, and the hole gains up to 0.21 eV by exchange with itself."]}, "run_times": {"this_property": ["Our DFT code, r²SCAN DFPT permittivity and Born charges with their ground state (8 atoms, 5×5×5 k-mesh, further k-points of its own for the field's response): 2.3 min on 4 vCPUs (Intel Xeon 6975P-C).", "Our DFT code, RPA@r²SCAN dielectric matrix at one q-point with its ground state (8 atoms, 4 k-points, 1,080 empty bands, 150 eV screening cutoff): 22 s on 16 vCPUs (AMD EPYC).", "Our DFT code, DD-RSH-CAM single point (8 atoms, 75 k-points): 68 s on 16 vCPUs (Intel Xeon).", "Our DFT code, DD-RSH-CAM's screened stand-in single point with band energies (8 atoms, 75 k-points, bands at 1 k-point): 83 s on 16 vCPUs (AMD EPYC).", "Our DFT code, r²SCAN single point, 2 runs (8 atoms): 5 s (32 k-points) and 8 s (147 k-points) on 4 vCPUs.", "Our DFT code, r²SCAN single point with band energies, 3 runs (8 atoms): from 6 s (32 k-points, bands at 3 k-points) to 9 s (75 k-points, bands at 4 k-points) on 4 vCPUs, summing to 24 s.", "Our DFT code, HSE06 single point with band energies (8 atoms, 75 k-points, bands at 1 k-point): 62 s on 16 vCPUs (AMD EPYC).", "Our DFT code, r²SCAN DFPT Γ-point phonons, permittivity and Born charges with their ground state (8 atoms, 5×5×5 k-mesh, further k-points of its own for the field's response): 63 s on 16 vCPUs (AMD EPYC).", "pydefect, finite-size charge corrections, 23 runs: 2 to 3 s each on 4 vCPUs, summing to 53 s.", "Its runs, timed or not, include those on the perfect crystal, and the semilocal search for the defect's structures."]}}